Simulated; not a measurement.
{"series": "the reactions of one bond (at Hf63–O190, one of the stack's own Hf–O bonds) in a stack of amorphous HfO₂ on monolayer MoS₂, by the reagent", "what_changes": "the reagent", "about": "These values are gathered from the members' own records, and the series may have further members that aren't given here. A pair of members is compared in the methods that have both. The methods disagree on it if two put it in opposite orders, each by more than any stated margin, and it's otherwise too close to tell if one is within that margin. Signs are counted likewise. A percentage is null where the mean size is within the margin. Agreement between methods doesn't show that they're right.", "quantities": [{"quantity": "the barrier from the start, in eV", "methods_and_checks": ["Plane-wave PAW DFT, with waves that fade out about a cutoff of 510 eV and end at 561, the one k-point (¼, ¼, ¼) and 0.01 eV of Gaussian smearing. A learned potential proposed each route, and r²SCAN and HSE06 each relaxed its ends and its elastic band, unless a member's note says otherwise. The other hybrids are single points on HSE06's path, and the other functionals on r²SCAN's. Each member has its own lowest route, so the partner atoms can differ, as well as what the series changes. A route has a start and an end. Each is this route's own local minimum, with the reactants or the products side by side, and their lowest form can lie well under it. In this stack r²SCAN has rVV10 and HSE06 has D3(BJ), and the others have no dispersion. Against 10 measured activation energies of H₂'s reaction with dangling bonds and of the H's loss, with zero-point terms, HSE06 was 0.35 eV off on average (16% of their size). That missed our marks, but beat predicting no change between like cases. The others' mean misses were: HISS 0.36 eV (17%), r²SCAN 0.39 eV (18%). At the Si and Ge of a channel, its barriers counted from H₂ in the gas were on average 0.33 eV too low (21%), and its energies to free an H atom 0.48 eV too high (18%). Some of the measured barriers count from H₂ dissolved in the oxide, which could move that first error by 0.1 eV (6%) either way. Those are all in Si, SiGe, SiC or SiO₂, and no other material's, passivant's or step's energy was checked."], "members": [{"member": "HF", "note": "The step is Hf–O + HF → Hf–F + H–O. In HSE06 and r²SCAN the start reacted as it relaxed, so it was relaxed again with Hf63–F199 and O190–H200 held apart, at about a learned potential's distance. It is no minimum, and energies that count from it depend on that distance. In HSE06 and r²SCAN the program warned that the band's barrier is doubtful. In HSE06 and r²SCAN no point of the path is higher than its start, which stands for the top.", "HSE06": 0.0, "HISS": 0.0, "r²SCAN": 0.0, "RPBE": 0.0}, {"member": "H₂", "note": "The step is Hf–O + H₂ → Hf–H + H–O. The two paths differ in whether Hf92–O174 changes, so some of the functionals' spread may come from that.", "HSE06": 0.65, "HISS": 0.73, "r²SCAN": 0.6, "RPBE": 0.52}], "agreement": {"margin": 0.05, "all methods": {"on_each_member's_sign": {"agree": 1, "disagree": 0, "too_close_to_tell": 1}, "on_each_pair's_order": {"agree": 1, "disagree": 0}}, "HISS against HSE06": {"on_each_member's_sign": {"agree": 1, "disagree": 0, "too_close_to_tell": 1}, "on_each_pair's_order": {"agree": 1, "disagree": 0}, "mean_difference": 0.04, "mean_absolute_difference_as_percent_of_the_mean_size": 12.3, "mean_absolute_difference_in_changes_between_members_as_percent_of_their_mean_size": 12.3}, "r²SCAN against HSE06": {"on_each_member's_sign": {"agree": 1, "disagree": 0, "too_close_to_tell": 1}, "on_each_pair's_order": {"agree": 1, "disagree": 0}, "mean_difference": -0.025, "mean_absolute_difference_as_percent_of_the_mean_size": 7.7, "mean_absolute_difference_in_changes_between_members_as_percent_of_their_mean_size": 7.7}, "RPBE against HSE06": {"on_each_member's_sign": {"agree": 1, "disagree": 0, "too_close_to_tell": 1}, "on_each_pair's_order": {"agree": 1, "disagree": 0}, "mean_difference": -0.065, "mean_absolute_difference_as_percent_of_the_mean_size": 20.0, "mean_absolute_difference_in_changes_between_members_as_percent_of_their_mean_size": 20.0}}}, {"quantity": "the reverse barrier, in eV", "methods_and_checks": ["Plane-wave PAW DFT, with waves that fade out about a cutoff of 510 eV and end at 561, the one k-point (¼, ¼, ¼) and 0.01 eV of Gaussian smearing. A learned potential proposed each route, and r²SCAN and HSE06 each relaxed its ends and its elastic band, unless a member's note says otherwise. The other hybrids are single points on HSE06's path, and the other functionals on r²SCAN's. Each member has its own lowest route, so the partner atoms can differ, as well as what the series changes. A route has a start and an end. Each is this route's own local minimum, with the reactants or the products side by side, and their lowest form can lie well under it. In this stack r²SCAN has rVV10 and HSE06 has D3(BJ), and the others have no dispersion. Against 10 measured activation energies of H₂'s reaction with dangling bonds and of the H's loss, with zero-point terms, HSE06 was 0.35 eV off on average (16% of their size). That missed our marks, but beat predicting no change between like cases. The others' mean misses were: HISS 0.36 eV (17%), r²SCAN 0.39 eV (18%). At the Si and Ge of a channel, its barriers counted from H₂ in the gas were on average 0.33 eV too low (21%), and its energies to free an H atom 0.48 eV too high (18%). Some of the measured barriers count from H₂ dissolved in the oxide, which could move that first error by 0.1 eV (6%) either way. Those are all in Si, SiGe, SiC or SiO₂, and no other material's, passivant's or step's energy was checked."], "members": [{"member": "HF", "note": "The step is Hf–O + HF → Hf–F + H–O. In HSE06 and r²SCAN the start reacted as it relaxed, so it was relaxed again with Hf63–F199 and O190–H200 held apart, at about a learned potential's distance. It is no minimum, and energies that count from it depend on that distance. In HSE06 and r²SCAN the program warned that the band's barrier is doubtful. In HSE06 and r²SCAN no point of the path is higher than its start, which stands for the top.", "HSE06": 1.31, "HISS": 1.41, "r²SCAN": 1.31, "RPBE": 1.34}, {"member": "H₂", "note": "The step is Hf–O + H₂ → Hf–H + H–O. The two paths differ in whether Hf92–O174 changes, so some of the functionals' spread may come from that.", "HSE06": 0.24, "HISS": 0.32, "r²SCAN": 0.16, "RPBE": 0.11}], "agreement": {"margin": 0.05, "all methods": {"on_each_member's_sign": {"agree": 2, "disagree": 0}, "on_each_pair's_order": {"agree": 1, "disagree": 0}}, "HISS against HSE06": {"on_each_member's_sign": {"agree": 2, "disagree": 0}, "on_each_pair's_order": {"agree": 1, "disagree": 0}, "mean_difference": 0.09, "mean_absolute_difference_as_percent_of_the_mean_size": 11.6, "mean_absolute_difference_in_changes_between_members_as_percent_of_their_mean_size": 1.9}, "r²SCAN against HSE06": {"on_each_member's_sign": {"agree": 2, "disagree": 0}, "on_each_pair's_order": {"agree": 1, "disagree": 0}, "mean_difference": -0.04, "mean_absolute_difference_as_percent_of_the_mean_size": 5.2, "mean_absolute_difference_in_changes_between_members_as_percent_of_their_mean_size": 7.5}, "RPBE against HSE06": {"on_each_member's_sign": {"agree": 2, "disagree": 0}, "on_each_pair's_order": {"agree": 1, "disagree": 0}, "mean_difference": -0.05, "mean_absolute_difference_as_percent_of_the_mean_size": 10.3, "mean_absolute_difference_in_changes_between_members_as_percent_of_their_mean_size": 15.0}}}, {"quantity": "the reaction energy, in eV", "methods_and_checks": ["Plane-wave PAW DFT, with waves that fade out about a cutoff of 510 eV and end at 561, the one k-point (¼, ¼, ¼) and 0.01 eV of Gaussian smearing. A learned potential proposed each route, and r²SCAN and HSE06 each relaxed its ends and its elastic band, unless a member's note says otherwise. The other hybrids are single points on HSE06's path, and the other functionals on r²SCAN's. Each member has its own lowest route, so the partner atoms can differ, as well as what the series changes. A route has a start and an end. Each is this route's own local minimum, with the reactants or the products side by side, and their lowest form can lie well under it. In this stack r²SCAN has rVV10 and HSE06 has D3(BJ), and the others have no dispersion. Against 10 measured activation energies of H₂'s reaction with dangling bonds and of the H's loss, with zero-point terms, HSE06 was 0.35 eV off on average (16% of their size). That missed our marks, but beat predicting no change between like cases. The others' mean misses were: HISS 0.36 eV (17%), r²SCAN 0.39 eV (18%). At the Si and Ge of a channel, its barriers counted from H₂ in the gas were on average 0.33 eV too low (21%), and its energies to free an H atom 0.48 eV too high (18%). Some of the measured barriers count from H₂ dissolved in the oxide, which could move that first error by 0.1 eV (6%) either way. Those are all in Si, SiGe, SiC or SiO₂, and no other material's, passivant's or step's energy was checked."], "members": [{"member": "HF", "note": "The step is Hf–O + HF → Hf–F + H–O. In HSE06 and r²SCAN the start reacted as it relaxed, so it was relaxed again with Hf63–F199 and O190–H200 held apart, at about a learned potential's distance. It is no minimum, and energies that count from it depend on that distance. In HSE06 and r²SCAN the program warned that the band's barrier is doubtful. In HSE06 and r²SCAN no point of the path is higher than its start, which stands for the top.", "HSE06": -1.31, "HISS": -1.41, "r²SCAN": -1.31, "RPBE": -1.34}, {"member": "H₂", "note": "The step is Hf–O + H₂ → Hf–H + H–O. The two paths differ in whether Hf92–O174 changes, so some of the functionals' spread may come from that.", "HSE06": 0.41, "HISS": 0.4, "r²SCAN": 0.43, "RPBE": 0.41}], "agreement": {"margin": 0.05, "all methods": {"on_each_member's_sign": {"agree": 2, "disagree": 0}, "on_each_pair's_order": {"agree": 1, "disagree": 0}}, "HISS against HSE06": {"on_each_member's_sign": {"agree": 2, "disagree": 0}, "on_each_pair's_order": {"agree": 1, "disagree": 0}, "mean_difference": -0.055, "mean_absolute_difference_as_percent_of_the_mean_size": 6.4, "mean_absolute_difference_in_changes_between_members_as_percent_of_their_mean_size": 5.2}, "r²SCAN against HSE06": {"on_each_member's_sign": {"agree": 2, "disagree": 0}, "on_each_pair's_order": {"agree": 1, "disagree": 0}, "mean_difference": 0.01, "mean_absolute_difference_as_percent_of_the_mean_size": 1.2, "mean_absolute_difference_in_changes_between_members_as_percent_of_their_mean_size": 1.2}, "RPBE against HSE06": {"on_each_member's_sign": {"agree": 2, "disagree": 0}, "on_each_pair's_order": {"agree": 1, "disagree": 0}, "mean_difference": -0.015, "mean_absolute_difference_as_percent_of_the_mean_size": 1.7, "mean_absolute_difference_in_changes_between_members_as_percent_of_their_mean_size": 1.7}}}, {"quantity": "the top's height over the separated reactants, with the site neutral, any molecule in the gas and any carrier at the band edge of monolayer MoS₂, in eV", "methods_and_checks": ["Plane-wave PAW DFT, with waves that fade out about a cutoff of 510 eV and end at 561, the one k-point (¼, ¼, ¼) and 0.01 eV of Gaussian smearing. A learned potential proposed each route, and r²SCAN and HSE06 each relaxed its ends and its elastic band, unless a member's note says otherwise. The other hybrids are single points on HSE06's path, and the other functionals on r²SCAN's. Each member has its own lowest route, so the partner atoms can differ, as well as what the series changes. A route has a start and an end. Each is this route's own local minimum, with the reactants or the products side by side, and their lowest form can lie well under it. In this stack r²SCAN has rVV10 and HSE06 has D3(BJ), and the others have no dispersion. Against 10 measured activation energies of H₂'s reaction with dangling bonds and of the H's loss, with zero-point terms, HSE06 was 0.35 eV off on average (16% of their size). That missed our marks, but beat predicting no change between like cases. The others' mean misses were: HISS 0.36 eV (17%), r²SCAN 0.39 eV (18%). At the Si and Ge of a channel, its barriers counted from H₂ in the gas were on average 0.33 eV too low (21%), and its energies to free an H atom 0.48 eV too high (18%). Some of the measured barriers count from H₂ dissolved in the oxide, which could move that first error by 0.1 eV (6%) either way. Those are all in Si, SiGe, SiC or SiO₂, and no other material's, passivant's or step's energy was checked."], "members": [{"member": "HF", "note": "The step is Hf–O + HF → Hf–F + H–O. In HSE06 and r²SCAN the start reacted as it relaxed, so it was relaxed again with Hf63–F199 and O190–H200 held apart, at about a learned potential's distance. It is no minimum, and energies that count from it depend on that distance. In HSE06 and r²SCAN the program warned that the band's barrier is doubtful. In HSE06 and r²SCAN no point of the path is higher than its start, which stands for the top.", "HSE06": 0.27, "HISS": 0.49, "r²SCAN": 0.12, "RPBE": 1.15}, {"member": "H₂", "note": "The step is Hf–O + H₂ → Hf–H + H–O. The two paths differ in whether Hf92–O174 changes, so some of the functionals' spread may come from that.", "HSE06": 0.96, "HISS": 1.22, "r²SCAN": 0.98, "RPBE": 1.47}], "agreement": {"margin": 0.05, "all methods": {"on_each_member's_sign": {"agree": 2, "disagree": 0}, "on_each_pair's_order": {"agree": 1, "disagree": 0}}, "HISS against HSE06": {"on_each_member's_sign": {"agree": 2, "disagree": 0}, "on_each_pair's_order": {"agree": 1, "disagree": 0}, "mean_difference": 0.24, "mean_absolute_difference_as_percent_of_the_mean_size": 39.0, "mean_absolute_difference_in_changes_between_members_as_percent_of_their_mean_size": 5.8}, "r²SCAN against HSE06": {"on_each_member's_sign": {"agree": 2, "disagree": 0}, "on_each_pair's_order": {"agree": 1, "disagree": 0}, "mean_difference": -0.065, "mean_absolute_difference_as_percent_of_the_mean_size": 13.8, "mean_absolute_difference_in_changes_between_members_as_percent_of_their_mean_size": 24.6}, "RPBE against HSE06": {"on_each_member's_sign": {"agree": 2, "disagree": 0}, "on_each_pair's_order": {"agree": 1, "disagree": 0}, "mean_difference": 0.695, "mean_absolute_difference_as_percent_of_the_mean_size": 113.0, "mean_absolute_difference_in_changes_between_members_as_percent_of_their_mean_size": 53.6}}}]}